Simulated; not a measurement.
{"case": "Cl as an interstitial at the interface of SiO₂ on Si(110), abrupt model", "method": "The results below are calculated by density functional theory, and not measured. Each follows the name of its functional. The learned potential PET-MAD relaxed 341 starting structures. From its lowest, the roomiest holes, forms found in other regions and displacements of the best, r²SCAN in our DFT code (PAW, 500 eV, Gaussian smearing of 0.1 eV) relaxed 41 to 0.02 eV/Å on a shifted 3×3 k-mesh, and gave the listed sites' values on 6×5. The slab has a dipole correction. Its two ends are held, at the distance that PET-MAD's relaxation or else the clean cell gave, unless r²SCAN's stress across it was over 0.3 GPa and so reset that. HSE06, also in our DFT code, ran on the whole cell at r²SCAN's structures. Its value is its difference from r²SCAN on 3×3, added to r²SCAN's. Taking that on 2×2 instead moves the energies and shifts that are given by up to 0.09 eV. For the lower density, only each region's lowest site, and any undistorted rival of a distorted one, were relaxed again by r²SCAN in a wider cell, with spin where they had it and values on 3×3. The meshes leave a change of under about 0.03 eV between the densities unresolved. A site has spin only where a moment is given, but HSE06 also allows it on the others that have no wide gap. Nothing has spin–orbit coupling.", "check_against_measurements": "This method failed its check against measurements: at Si/SiO₂, r²SCAN missed six segregation energies from silicon's interior by 0.46 eV (root mean square), binding all five donors and acceptors 0.4 to 0.5 eV too weakly, and HSE06 did no better. Four energies that involve the oxide's interior put the dopant 2.5 to 4.6 eV too high there, and five potential steps missed measured changes in the band offset, mostly at unknown densities of dopant, by 1.06 eV, against 0.64 eV for guessing no change. No measurement tested the offsets themselves, which site is lowest, or any interface but SiO₂ on Si and on SiC.", "numerical_checks": "In 13 cases at insulators, r²SCAN single points in VASP came within 0.06 eV of our DFT code's for one segregation energy each and any shift, and a finer k-mesh moved those by up to 0.03 eV. A longer search found one lower site for that energy, of N by 0.18 eV, and a form of Se in Si that only a dense sheet can take.", "limits": "This is one ordered interface at 0 K, with one dopant atom in each cell. It has no steps, dislocations, vacancies, clusters or second phases, which can dominate a real sample, and nothing tests whether so much of the dopant would dissolve.", "interface": "Calculated figures here are r²SCAN's, unless another method is named. The slab has 30 Å of Si(110), at r²SCAN's lattice constant (a = 5.444 Å), under 16 Å of SiO₂. The oxide is one small network of SiO₄ tetrahedra, of about 2.2 g/cm³ on average, which stands in for the glass but repeats with the cell. The middle of its widest cage is about 2.9 Å from the nearest atom. No bond dangles, and hydrogen closes both outer faces. The cell has six Si atoms that bond both to O and to the semiconductor, with which they are counted. They lie in one plane, and each has one O neighbour. It is from 176 networks that were annealed by switching bonds under a model of springs. Of the denser ones with this bonding, the learned potential PET-MAD picked and annealed four of low energy, and r²SCAN's energies chose among those. A real interface has many local structures, and this is only one. It was relaxed in r²SCAN with its top free, and its outer atoms at both ends are held from then on. Two dozen coolings of 3 ps with PET-MAD, which began at 700 to 1900 K, all returned to it.", "definitions": "The segregation energy is that of the cell with Cl on the lowest site found at the interface, less that with it on the lowest found in one side's interior, both as an interstitial. It is negative where the dopant prefers the interface, which reaches from about 3.6 Å under the boundary to 3.0 Å over it. The boundary is the height at which Si, below, meets SiO₂. The energies in sites count from that lowest site at the interface. Every cell is neutral and has one dopant, so in an interior too the dopants form a sheet. Its carriers can pass to the other side, 1 to 2 nm away, so that reference isn't a bulk crystal's at a set Fermi level. The shift, or potential step, is the rise that the dopant gives to the bands of SiO₂ against those of Si, from the electrostatic potential at each side's deep atoms. Cl was also tried in place of O or Si, with DFT only where the potential put that near the lowest. Sites that replace different atoms are compared at the chemical potentials that the crystals Si and SiO₂ set, which is the oxygen-poor limit, with silica or germania in the quartz form.", "warnings": ["Some of these results are doubtful; see the notes after them."], "dopant_density_in_1e14_per_cm2": 1.59, "segregation_energy_eV": {"from the interior of Si": {"r2SCAN": -2.12, "HSE06": -2.01}, "from the interior of SiO₂": {"r2SCAN": null, "HSE06": null}}, "potential_step_eV": {"r2SCAN": 0.27, "HSE06": 0.27}, "lowest_site_at_the_interface": {"relaxed_in": "r2SCAN", "place": "the interface", "sort": "as an interstitial", "height_over_the_boundary_A": 1.9, "neighbours": "1 Si at 2.05 Å", "largest_move_of_another_atom_A": 0.9, "moment_muB": {"r2SCAN": 1.0}}, "partition_energy_eV": {"inside SiO₂ less inside Si": {"r2SCAN": null, "HSE06": null}}, "at_a_lower_density_in_r2SCAN": {"dopant_density_in_1e14_per_cm2": 0.8, "segregation_energy_eV": {"from the interior of Si": -2.43, "from the interior of SiO₂": null}, "potential_step_eV": 0.14, "neighbours_at_the_interface": "1 Si at 2.06 Å"}, "over_all_sorts_of_site_in_r2SCAN": {"lowest_sort": {"at the interface": "in place of O", "inside Si": "as an interstitial"}, "segregation_energy_eV": {"from the interior of Si": -3.23}, "potential_step_eV": -0.38}, "sites": [{"relaxed_in": "r2SCAN", "place": "the interior of Si", "sort": "as an interstitial", "height_over_the_boundary_A": -12.9, "neighbours": "2 Si at 2.19 to 2.20 Å", "largest_move_of_another_atom_A": 0.8, "counts_as_the_interface": false, "energy_eV": {"r2SCAN": 2.12, "HSE06": 2.01}}, {"relaxed_in": "r2SCAN", "place": "the interface", "sort": "as an interstitial", "height_over_the_boundary_A": 0.2, "neighbours": "1 Si at 2.17 Å", "largest_move_of_another_atom_A": 0.7, "counts_as_the_interface": true, "energy_eV": {"r2SCAN": 0.88}, "potential_step_eV": {"r2SCAN": 0.58}}, {"relaxed_in": "r2SCAN", "place": "the interface", "sort": "as an interstitial", "height_over_the_boundary_A": 1.3, "neighbours": "1 Si at 2.15 Å", "largest_move_of_another_atom_A": 0.8, "moment_muB": {"r2SCAN": 1.0}, "counts_as_the_interface": true, "energy_eV": {"r2SCAN": 0.06, "HSE06": 0.09}, "potential_step_eV": {"r2SCAN": 0.03, "HSE06": 0.04}}, {"relaxed_in": "r2SCAN", "place": "the interface", "sort": "in place of O", "height_over_the_boundary_A": 1.6, "neighbours": "1 Si at 2.01 Å", "replaces_atom": 171, "moved_off_that_site_A": 1.1, "moment_muB": {"r2SCAN": 1.0}, "counts_as_the_interface": true, "energy_eV": {"r2SCAN": -1.11, "HSE06": -1.24}, "potential_step_eV": {"r2SCAN": -0.38, "HSE06": -0.39}}, {"relaxed_in": "r2SCAN", "place": "the interface", "sort": "as an interstitial", "height_over_the_boundary_A": 1.9, "neighbours": "1 Si at 2.05 Å", "largest_move_of_another_atom_A": 0.9, "moment_muB": {"r2SCAN": 1.0}, "counts_as_the_interface": true, "energy_eV": {"r2SCAN": 0.0, "HSE06": 0.0}, "potential_step_eV": {"r2SCAN": 0.27, "HSE06": 0.27}}, {"relaxed_in": "r2SCAN", "place": "the interface", "sort": "as an interstitial", "height_over_the_boundary_A": 2.0, "neighbours": "1 Si at 2.06 Å", "largest_move_of_another_atom_A": 0.9, "moment_muB": {"r2SCAN": 1.0}, "counts_as_the_interface": true, "energy_eV": {"r2SCAN": 0.12}, "potential_step_eV": {"r2SCAN": 0.16}}, {"relaxed_in": "r2SCAN", "place": "the interior of SiO₂", "sort": "in place of O", "height_over_the_boundary_A": 6.3, "neighbours": "1 Si at 2.05 Å", "replaces_atom": 150, "moved_off_that_site_A": 1.2, "moment_muB": {"r2SCAN": 1.0}, "counts_as_the_interface": false, "energy_eV": {"r2SCAN": 0.54}, "raises_the_upper_ends_levels_against_the_lowers_by_eV": {"r2SCAN": 0.12}}, {"relaxed_in": "r2SCAN", "place": "the interior of SiO₂", "sort": "as an interstitial", "height_over_the_boundary_A": 7.9, "neighbours": "1 O at 2.64 Å and 5 Si at 3.19 to 3.48 Å", "moment_muB": {"r2SCAN": 0.7}, "counts_as_the_interface": false, "energy_eV": {"r2SCAN": 1.3}, "raises_the_upper_ends_levels_against_the_lowers_by_eV": {"r2SCAN": 1.34}}, {"relaxed_in": "r2SCAN", "place": "the interior of SiO₂", "sort": "in place of O", "height_over_the_boundary_A": 8.9, "neighbours": "1 Si at 2.05 Å", "replaces_atom": 141, "moved_off_that_site_A": 1.4, "moment_muB": {"r2SCAN": 1.0}, "counts_as_the_interface": false, "energy_eV": {"r2SCAN": 0.59}, "raises_the_upper_ends_levels_against_the_lowers_by_eV": {"r2SCAN": 0.29}}, {"relaxed_in": "r2SCAN", "place": "the interior of SiO₂", "sort": "as an interstitial", "height_over_the_boundary_A": 9.8, "neighbours": "2 O at 2.63 to 2.71 Å and 2 Si at 3.57 to 3.58 Å", "moment_muB": {"r2SCAN": 0.9}, "counts_as_the_interface": false, "energy_eV": {"r2SCAN": 1.21, "HSE06": 1.24}, "raises_the_upper_ends_levels_against_the_lowers_by_eV": {"r2SCAN": 0.8}}], "change_in_an_electrons_potential_energy": {"about": "In r²SCAN, with the dopant on that lowest site: the median over the other atoms in slices of 4 Å, against the deep atoms of Si.", "height_over_the_boundary_A": [-30, -27, -23, -18, -13, -9, -5, -2, 2, 6, 10, 14, 16], "eV": [0.0, 0.0, 0.0, 0.0, 0.0, 0.0, 0.01, 0.07, 0.21, 0.29, 0.27, 0.26, 0.26]}, "why_null": ["For r²SCAN's segregation energy from SiO₂, HSE06's segregation energy from SiO₂, r²SCAN's partition energy, HSE06's partition energy and the lower density's energy from SiO₂: such values for the interior of SiO₂ missed measurements by 2.5 eV or more, so the calculated energies in the oxide are given only in sites."], "structures": {"about": "Cartesian positions in Å, both relaxed in r²SCAN. The doped one has the lowest site at the interface, and began from PET-MAD's relaxed structure. Atoms count from 1.", "cell": [[6.668, 0.0, 0.0], [0.0, 9.4299, 0.0], [0.0, 0.0, 60.9829]], "boundary_z": 37.24, "held_atoms": [91, 92, 93, 94, 95, 96, 97, 98, 99, 100, 101, 102, 104, 106, 117, 118, 125, 126, 127, 128, 137, 143, 154, 155, 166], "clean": ["Si 4.571 6.279 36.645", "Si 4.229 8.581 36.469", "Si 6.435 0.035 36.541", "Si 2.240 3.144 36.678", "Si 2.342 5.548 36.614", "Si 6.650 2.376 36.576", "Si 3.304 2.419 34.663", "Si 5.580 3.126 34.613", "Si 3.209 0.052 34.579", "Si 1.186 6.282 34.656", "Si 5.652 5.469 34.716", "Si 0.985 8.660 34.629", "Si 2.216 3.166 32.716", "Si 4.475 6.299 32.797", "Si 4.385 8.659 32.703", "Si 2.254 5.518 32.715", "Si 6.608 0.000 32.681", "Si 0.001 2.353 32.690", "Si 5.564 5.518 30.839", "Si 5.549 3.158 30.787", "Si 1.079 8.649 30.774", "Si 1.122 6.297 30.797", "Si 3.300 0.005 30.772", "Si 3.328 2.365 30.798", "Si 4.448 6.295 28.897", "Si 4.425 8.651 28.858", "Si 6.644 0.012 28.855", "Si 2.217 3.151 28.871", "Si 2.225 5.507 28.873", "Si 6.659 2.371 28.864", "Si 3.327 2.365 26.945", "Si 5.549 3.153 26.941", "Si 3.319 0.007 26.935", "Si 1.109 6.295 26.949", "Si 5.553 5.510 26.962", "Si 1.097 8.653 26.938", "Si 2.216 3.151 25.020", "Si 4.441 6.294 25.031", "Si 4.435 8.651 25.015", "Si 2.218 5.509 25.023", "Si 6.657 0.008 25.014", "Si 6.661 2.366 25.018", "Si 5.551 5.508 23.102", "Si 5.550 3.151 23.094", "Si 1.103 8.651 23.092", "Si 1.106 6.293 23.097", "Si 3.326 0.007 23.091", "Si 3.328 2.364 23.095", "Si 4.440 6.293 21.175", "Si 4.439 8.650 21.168", "Si 6.661 0.006 21.167", "Si 2.217 3.149 21.170", "Si 2.217 5.507 21.172", "Si 6.662 2.364 21.169", "Si 3.329 2.363 19.245", "Si 5.552 3.149 19.244", "Si 3.329 0.005 19.243", "Si 1.107 6.292 19.246", "Si 5.552 5.506 19.248", "Si 1.106 8.649 19.244", "Si 2.219 3.148 17.320", "Si 4.442 6.291 17.322", "Si 4.441 8.648 17.319", "Si 2.219 5.505 17.321", "Si 6.664 0.004 17.319", "Si 6.664 2.362 17.320", "Si 5.553 5.504 15.397", "Si 5.554 3.147 15.395", "Si 1.108 8.648 15.395", "Si 1.108 6.290 15.396", "Si 3.331 0.003 15.394", "Si 3.331 2.361 15.396", "Si 4.443 6.289 13.471", "Si 4.443 8.647 13.470", "Si 6.666 0.003 13.470", "Si 2.220 3.146 13.470", "Si 2.220 5.503 13.471", "Si 6.666 2.360 13.471", "Si 3.333 2.359 11.547", "Si 5.555 3.145 11.547", "Si 3.332 0.002 11.546", "Si 1.109 6.289 11.547", "Si 5.555 5.502 11.547", "Si 1.110 8.646 11.547", "Si 2.221 3.145 9.626", "Si 4.443 6.288 9.626", "Si 4.446 8.644 9.626", "Si 2.223 5.501 9.627", "Si 6.666 0.002 9.626", "Si 0.001 2.357 9.626", "Si 5.557 5.501 7.713", "Si 5.557 3.143 7.713", "Si 1.111 8.644 7.713", "Si 1.111 6.287 7.713", "Si 3.334 0.000 7.713", "Si 3.334 2.357 7.713", "H 4.857 5.996 6.500", "H 6.257 2.648 6.500", "H 0.411 9.139 6.500", "H 1.811 5.792 6.500", "H 4.034 8.935 6.500", "H 2.634 2.852 6.500", "Si 4.274 1.048 41.180", "Si 6.272 7.637 53.025", "Si 4.802 2.743 46.006", "Si 1.332 0.347 51.787", "Si 0.425 6.705 47.900", "Si 3.953 4.402 43.784", "Si 2.494 8.519 49.244", "Si 0.577 8.476 45.537", "Si 4.828 5.593 39.703", "Si 6.190 1.071 43.746", "Si 1.871 2.492 42.396", "Si 2.249 1.293 47.078", "Si 6.578 4.804 42.022", "Si 1.967 6.720 43.481", "Si 3.644 4.397 51.388", "Si 1.376 5.058 53.202", "Si 4.918 6.892 50.216", "Si 0.308 3.654 47.938", "Si 3.022 7.815 40.930", "Si 0.970 3.230 50.886", "Si 4.476 2.793 38.754", "Si 1.809 8.033 38.304", "H 2.606 0.671 52.447", "H 4.770 3.609 51.876", "H 1.354 4.396 54.510", "H 5.333 7.725 54.144", "O 3.150 8.764 37.726", "O 1.012 1.420 43.235", "O 1.479 2.662 47.446", "O 5.158 1.238 42.516", "O 6.112 6.730 49.164", "O 3.151 2.434 37.880", "O 2.795 1.695 41.339", "O 1.851 7.340 48.343", "O 2.905 5.140 52.645", "O 1.627 7.459 44.861", "O 4.143 4.142 39.559", "O 6.168 5.502 40.614", "O 6.495 7.634 46.705", "O 0.851 3.527 41.676", "O 5.483 7.236 51.678", "O 4.911 1.679 39.835", "O 5.569 3.108 47.370", "O 1.568 8.754 50.550", "O 3.301 5.856 43.693", "O 0.481 8.817 37.865", "O 3.603 1.708 46.306", "O 6.211 9.009 44.397", "O 5.806 2.084 44.934", "O 5.246 4.325 42.812", "O 2.604 0.478 48.426", "O 0.521 4.199 52.108", "O 0.326 9.074 52.838", "O 2.570 3.403 50.676", "O 1.343 0.333 46.149", "O 1.835 8.144 39.901", "O 2.863 3.289 43.377", "O 5.754 3.048 37.795", "O 0.614 5.165 47.426", "O 4.194 8.904 40.903", "O 3.713 6.426 40.514", "O 0.188 3.654 49.548", "O 2.327 7.825 42.374", "O 0.743 6.530 53.349", "O 4.311 4.130 45.334", "O 1.723 6.467 37.855", "O 0.627 1.699 51.241", "O 3.970 8.090 49.709", "O 5.160 6.146 38.209", "O 4.092 5.506 50.300", "O 0.724 5.819 42.975"], "doped": ["Si 4.698 6.237 36.548", "Si 4.423 8.553 36.306", "Si 6.618 0.033 36.235", "Si 1.868 3.429 37.292", "Si 2.438 5.607 36.460", "Si 6.622 2.345 36.376", "Si 3.462 2.315 34.348", "Si 5.657 3.152 34.410", "Si 3.356 -0.031 34.394", "Si 1.303 6.217 34.450", "Si 5.740 5.479 34.552", "Si 1.137 8.583 34.385", "Si 2.307 3.123 32.491", "Si 4.577 6.270 32.606", "Si 4.505 8.622 32.485", "Si 2.360 5.473 32.506", "Si 6.723 -0.030 32.474", "Si 0.089 2.327 32.497", "Si 5.659 5.485 30.644", "Si 5.640 3.125 30.587", "Si 1.178 8.621 30.561", "Si 1.217 6.265 30.596", "Si 3.399 -0.024 30.565", "Si 3.421 2.331 30.569", "Si 4.535 6.264 28.700", "Si 4.514 8.620 28.649", "Si 6.734 -0.017 28.646", "Si 2.298 3.125 28.654", "Si 2.309 5.482 28.665", "Si 6.742 2.342 28.656", "Si 3.404 2.339 26.729", "Si 5.626 3.127 26.735", "Si 3.399 -0.019 26.729", "Si 1.187 6.270 26.742", "Si 5.631 5.484 26.757", "Si 1.176 8.627 26.725", "Si 2.285 3.128 24.809", "Si 4.511 6.270 24.827", "Si 4.506 8.628 24.804", "Si 2.287 5.485 24.813", "Si 6.728 -0.015 24.805", "Si 6.730 2.343 24.807", "Si 5.613 5.487 22.894", "Si 5.612 3.130 22.886", "Si 1.165 8.630 22.880", "Si 1.169 6.273 22.889", "Si 3.388 -0.014 22.883", "Si 3.389 2.343 22.882", "Si 4.495 6.274 20.968", "Si 4.493 8.632 20.957", "Si 6.716 -0.012 20.958", "Si 2.271 3.131 20.960", "Si 2.271 5.489 20.961", "Si 6.716 2.346 20.958", "Si 3.375 2.347 19.033", "Si 5.598 3.133 19.036", "Si 3.375 -0.011 19.034", "Si 1.153 6.276 19.037", "Si 5.598 5.491 19.038", "Si 1.152 8.634 19.032", "Si 2.258 3.135 17.110", "Si 4.480 6.278 17.113", "Si 4.479 8.636 17.107", "Si 2.257 5.492 17.109", "Si 6.703 -0.008 17.109", "Si 6.702 2.349 17.108", "Si 5.584 5.494 15.185", "Si 5.585 3.137 15.185", "Si 1.139 8.638 15.182", "Si 1.139 6.280 15.186", "Si 3.362 -0.007 15.185", "Si 3.361 2.351 15.183", "Si 4.466 6.282 13.261", "Si 4.466 8.639 13.257", "Si 6.689 -0.005 13.260", "Si 2.244 3.138 13.260", "Si 2.243 5.496 13.258", "Si 6.688 2.353 13.258", "Si 3.348 2.354 11.334", "Si 5.570 3.141 11.337", "Si 3.347 -0.003 11.336", "Si 1.125 6.284 11.337", "Si 5.571 5.498 11.335", "Si 1.126 8.641 11.334", "Si 2.228 3.143 9.416", "Si 4.451 6.286 9.416", "Si 4.453 8.642 9.412", "Si 2.230 5.499 9.412", "Si 6.674 0.000 9.416", "Si 0.008 2.356 9.412", "Si 5.557 5.501 7.500", "Si 5.557 3.143 7.500", "Si 1.111 8.644 7.500", "Si 1.111 6.287 7.500", "Si 3.334 0.000 7.500", "Si 3.334 2.357 7.500", "H 4.857 5.996 6.288", "H 6.257 2.648 6.288", "H 0.411 9.139 6.288", "H 1.811 5.792 6.288", "H 4.034 8.935 6.288", "H 2.634 2.852 6.288", "Si 4.066 1.008 41.244", "Si 6.272 7.637 53.025", "Si 4.728 2.784 46.027", "Si 1.332 0.347 51.787", "Si 0.423 6.702 47.898", "Si 3.688 4.365 43.867", "Si 2.483 8.512 49.246", "Si 0.467 8.543 45.522", "Si 4.834 5.539 39.613", "Si 6.008 1.090 43.773", "Si 1.672 2.453 42.487", "Si 2.206 1.295 47.082", "Si 6.301 4.785 42.159", "Si 1.685 6.661 43.434", "Si 3.644 4.397 51.388", "Si 1.376 5.058 53.202", "Si 4.914 6.896 50.215", "Si 0.282 3.659 47.944", "Si 2.885 7.719 40.803", "Si 0.967 3.232 50.884", "Si 4.393 2.618 38.682", "Si 1.986 8.218 38.086", "H 2.606 0.671 52.447", "H 4.770 3.609 51.876", "H 1.354 4.396 54.510", "H 5.333 7.725 54.144", "O 3.404 8.859 37.585", "O 0.846 1.281 43.220", "O 1.456 2.669 47.463", "O 4.982 1.283 42.545", "O 6.103 6.743 49.156", "O 3.045 2.397 37.786", "O 2.628 1.753 41.386", "O 1.850 7.326 48.347", "O 2.905 5.140 52.645", "O 1.507 7.671 44.662", "O 4.280 4.038 39.433", "O 5.993 5.552 40.757", "O 6.506 7.608 46.685", "O 0.608 3.516 41.880", "O 5.483 7.236 51.678", "O 4.670 1.512 39.825", "O 5.535 3.136 47.372", "O 1.562 8.746 50.555", "O 2.995 5.797 43.753", "O 0.716 9.074 37.623", "O 3.576 1.693 46.326", "O 5.963 9.080 44.526", "O 5.726 2.206 44.900", "O 4.909 4.291 42.810", "O 2.567 0.465 48.420", "O 0.521 4.199 52.108", "O 0.326 9.074 52.838", "O 2.566 3.409 50.670", "O 1.255 0.376 46.157", "O 1.899 8.294 39.676", "O 2.621 3.200 43.551", "O 5.573 2.616 37.605", "O 0.605 5.163 47.429", "O 3.977 8.833 41.179", "O 3.622 6.417 40.212", "O 0.167 3.656 49.555", "O 1.949 7.441 42.063", "O 0.743 6.530 53.349", "O 4.146 4.158 45.402", "O 1.817 6.702 37.542", "O 0.629 1.698 51.237", "O 3.963 8.094 49.711", "O 5.265 6.064 38.118", "O 4.094 5.507 50.301", "O 0.358 5.760 43.225", "Cl 1.079 4.085 39.069"]}, "notes_on_the_results": {"warnings": ["At the interface r²SCAN puts Cl 1.11 eV lower in place of O, so the main values aren't those of its lowest site.", "In r²SCAN a site at the interface is only 0.06 eV over the interface's lowest and gives a shift of +0.03 eV, so the shift hangs on which is taken.", "In r²SCAN the segregation energy from Si changes by −0.31 eV at the lower density, so the main value isn't a lone dopant's."]}, "run_times": ["r²SCAN relaxation in our DFT code, 68 runs (173 to 347 atoms): 79 to 1,754 s each on 16 vCPUs (AMD EPYC, Intel Xeon).", "search of the dopant's sites with the learned potential PET-MAD (173 atoms): 687 s on 16 vCPUs (Intel Xeon).", "r²SCAN single point in our DFT code, 20 runs (2 to 347 atoms): 4 to 401 s each on 16 vCPUs (AMD EPYC).", "r²SCAN single point in our DFT code, 10 runs (173 to 347 atoms): 247 to 634 s each on 32 vCPUs (AMD EPYC).", "HSE06 single point in our DFT code, 6 runs (173 to 174 atoms): 130 to 256 s each on 32 vCPUs (AMD EPYC).", "HSE06 single point in our DFT code, 5 runs (173 to 174 atoms): 202 to 575 s each on 60 vCPUs (AMD EPYC, Intel Xeon).", "HSE06 single point in our DFT code, 3 runs (2 to 173 atoms): 7 to 112 s each on 16 vCPUs (AMD EPYC).", "r²SCAN relaxation in our DFT code, 2 runs (347 atoms): 715 to 982 s each on 32 vCPUs (AMD EPYC).", "r²SCAN band edges of a bulk crystal in our DFT code, 2 runs (2 atoms): 4 to 5 s each on 16 vCPUs (AMD EPYC).", "HSE06 band edges of a bulk crystal in our DFT code (2 atoms): 6 s on 16 vCPUs (AMD EPYC)."]}